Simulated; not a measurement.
{"formula": "Sb3TeI7", "space_group": "P3m1", "property": "Mössbauer parameters", "of": {"nucleus": "121Sb"}, "method": {"name": "r²SCAN+rVV10", "program": "dft", "known_error": "In our tests its isomer shifts missed 16 measured ones by 0.5 mm/s on average, and its quadrupole couplings missed 83 measured ones of various elements, three of them Sb's, by 10% in the median."}, "notes": ["The parameters are for atoms at rest. Velocities are for the γ ray of 37.13 keV. The coupling is eQVzz, for the ground level's tabulated quadrupole moment Q of −543 mb (Stone, IAEA, INDC(NDS)-0833, 2021).", "The isomer shift is against InSb, from the density at the nucleus by a straight line that is fitted to the measured shifts of 16 sites. In our tests that line put InSb itself at +0.47 mm/s, and not at zero. How well it ranks similar crystals hasn't been tested.", "Spin–orbit coupling is left out, which can move the gradients at and beside Sb, Te and I. In our tests it moved some heavy elements' by next to nothing, and Bi's in Bi₂Se₃ by over half.", "The remaining notes are on the crystal's structure and ground state.", "The gap of a halide in r²SCAN+rVV10 is typically 25 to 35% too narrow, by our tests.", "With spin–orbit coupling a gap in r²SCAN+rVV10 is usually too narrow, so it needn't be nearer the real one than the gap without."], "structure": {"cell": {"a": 8.532, "c": 6.905}, "sites": [["Sb", "3d", 0.1618, 0.8382, 0], ["Te", "1a", 0, 0, 0.2523], ["I", "1b", "1/3", "2/3", 0.7172], ["I", "3d", 0.5028, 0.4972, 0.249], ["I", "3d", 0.8328, 0.1672, 0.7372]], "relaxed_in": "r²SCAN+rVV10", "starting_structure": "a calculated one, made by putting other elements into a structure from the Materials Project or the Crystallography Open Database and relaxing it with the learned potential PET-OMat"}, "values": {"sites": {"Sb": {"isomer_shift_mm_per_s": -8.01, "quadrupole_coupling_mm_per_s": 5.28, "Vzz_1e21_V_per_m2": -12.0, "asymmetry": 0.02, "Vzz_axis": "along its bonds to I and Te"}}}, "ground_state": {"method": "r²SCAN+rVV10", "program": "dft", "energy_above_hull_meV_per_atom": 6, "magnetic_order": "none"}, "notes_on_the_results": {"notes": ["By Löwdin's projections, Sb's valence shell holds 1.98 s and 2.50 p electrons, of which the p orbital along the axis of Vzz holds 0.89 electrons, and the two across it 0.80 each on average. These counts move charge from anions to cations, so they compare only between sites with like neighbours, and to about 0.03 electron. In our tests an imbalance of under 0.2 electron followed the gradient poorly. In a few test crystals an s electron was worth about −19 mm/s of shift, and a p electron +1."]}, "run_times": {"this_property": ["r²SCAN+rVV10 single point with electric field gradients (11 atoms, 150 k-points): 51 s on 4 vCPUs (Intel Xeon).", "r²SCAN+rVV10 single point (11 atoms, 150 k-points): 76 s on 4 vCPUs (Intel Xeon).", "Together these used 8.5 vCPU-minutes."]}}